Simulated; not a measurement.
{"formula": "Co8Pd", "space_group": "I4/mmm", "property": "surface energy and work function", "of": {"face": "(3 0 1)", "termination": "Co8Pd, with Co8Pd at 2.06 Å beneath it as cut"}, "method": {"name": "r²SCAN on a slab", "program": "dft", "known_error": "In our r²SCAN tests on four faces of Fe and Ni, work functions were 0.25 to 1.0 eV too low, and Fe's mean surface energy matched measurement; other magnets' are untested."}, "notes": ["The slab was started in the crystal's magnetic order, and no other was tried at the face.", "The surface stress is rough: in our test on one face of a metal, it went from 0.8 to 1.9 N/m with the mesh and the thickness.", "The moments are sizes, for each element's outermost atoms, however deep those lie. Each is within a sphere whose radius is about 0.4 of its atom's shortest bond, so a change in that bond at the face changes the value by that alone.", "The cut breaks 42.3 Co–Co (2.43 to 2.62 Å) and 12.1 Co–Pd (2.56 to 2.57 Å) bonds per nm², for the two new faces together.", "The slab is bare and stoichiometric. A learned potential (PET-OMat) chose its cut and starting positions, from which r²SCAN relaxed it. A reconstruction may have been missed, and no other thickness was tried.", "The remaining notes are on the crystal's structure and ground state.", "r²SCAN puts the magnetic metals Cr, Fe and Co too low in energy beside many of their compounds, so one that has been made can seem unstable, most of all where that element is among its competing phases.", "r²SCAN can give a metal moments that are too large, or that the real one lacks, and can choose the wrong order."], "structure": {"cell": {"a": 7.598, "c": 3.545}, "sites": [["Co", "8h", 0.3275, 0.3275, 0], ["Co", "8i", 0.3382, 0, 0], ["Pd", "2a", 0, 0, 0]], "relaxed_in": "r²SCAN", "starting_structure": "a calculated one from the Alexandria database", "slab": {"atoms": 45, "thickness_A": 10.3, "surface_cell": {"a": 7.56, "b": 7.56, "gamma": 60.3}}}, "values": {"surface_energy_J_per_m2": 2.19, "work_function_eV": 4.96, "tensile_surface_stress_averaged_over_directions_N_per_m": 2.5, "outer_atoms_move_out_from_slab_middle_A": {"Co": -0.09, "Pd": 0.12}, "moment_within_spheres_of_topmost_atoms_μB": {"Co": 2.03, "Pd": 0.31}, "their_moment_within_spheres_in_the_crystal_μB": {"Co": 2.0, "Pd": 0.31}}, "ground_state": {"method": "r²SCAN", "program": "dft", "energy_above_hull_meV_per_atom": 42, "magnetic_order": "ferromagnetic"}, "run_times": {"this_property": ["The learned potential PET-OMat, first guess at the structure, which DFT may not use (9 atoms): 11 s on 4 vCPUs (AMD EPYC).", "The learned potential PET-OMat, screening and relaxations of candidate slabs, 3 runs (at most 96 atoms): from 53 s (1 face) to 3.3 min (12 faces) on 16 vCPUs (AMD EPYC), summing to 5.2 min.", "r²SCAN relaxation in a fixed cell (45 atoms, 25 k-points, spin-polarised, cell with vacuum, 5 steps): 98 s on 16 vCPUs (Intel Xeon).", "r²SCAN relaxation in a fixed cell (18 atoms, 121 k-points, spin-polarised, cell with vacuum, 5 steps): 6 s on one H100 GPU.", "r²SCAN relaxation in a fixed cell (27 atoms, 55 k-points, spin-polarised, cell with vacuum, 6 steps): 6.2 min on 4 vCPUs (Intel Xeon 6975P-C).", "r²SCAN single point (45 atoms, 64 k-points, spin-polarised, cell with vacuum): 8 s on one H100 GPU.", "r²SCAN single point, 2 runs (9 atoms, spin-polarised): 76 s (2,048 k-points) and 19 min (2,304 k-points) on 4 vCPUs.", "r²SCAN single point, 3 runs (spin-polarised): from 49 s (9 atoms, 3,328 k-points) to 3.0 min (27 atoms, 128 k-points, cell with vacuum) on 16 vCPUs, summing to 5.0 min.", "Together these used 4.9 vCPU-hours and 14 s of an H100.", "These runs were for 3 cuts of its faces together."]}}